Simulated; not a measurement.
{"formula": "TiSe2", "space_group": "P-3m1", "property": "the elastic constants, and the bulk, shear and Young's moduli, in HSE06+D3", "method": {"name": "small strains in HSE06, starting from the crystal as relaxed in HSE06+D3", "program": "dft", "run_in": "HSE06+D3", "as_run": ["The DFT code strained the relaxed crystal in HSE06+D3. Its stresses are corrected for a coarse k-mesh by runs of r²SCAN+rVV10. r²SCAN has next to no gap there, so that correction is rough."], "by_quantity": ["bulk modulus: HSE06+D3, Hill's mean"], "in_general": "The crystal is relaxed in HSE06, with D3 dispersion if its ground state is in HSE06+D3 or has layers, chains or molecules, and strained slightly along each independent direction, in its magnetic order. Each cell's atoms are relaxed on a coarse k-mesh, and r²SCAN's change of stress on a fine one corrects for that, except in magnetic, correlated or nearly gapless insulators. The moduli are Hill's means at 0 K. The DFT code relaxes the crystal and each strained cell's atoms, and gives the stresses. Our own scripts combine them and fit the constants."}, "caution": "Some of these results are doubtful; see the notes after them.", "structure": {"cell": {"a": 3.469, "c": 5.815}, "sites": [["Ti", "1a", 0, 0, 0], ["Se", "2d", "1/3", "2/3", 0.2624]], "relaxed_in": "HSE06+D3", "starting_structure": "a measured one from the Crystallography Open Database"}, "values": {"bulk_modulus_in_HSE06+D3_in_GPa": 46, "shear_modulus_in_HSE06+D3_in_GPa": 35, "Young's_modulus_in_HSE06+D3_in_GPa": 83}, "notes_on_the_results": {"notes": ["The DFT code strained the relaxed crystal in HSE06+D3. Its stresses are corrected for a coarse k-mesh by runs of r²SCAN+rVV10. r²SCAN has next to no gap there, so that correction is rough.", "Elastic constants in GPa (atoms relaxed under strains of about 2%, x along a and y in the plane of a and b): C₁₁ = 130, C₁₂ = 26.9, C₁₃ = 19.4, C₃₃ = 57.9, C₄₄ = 26.5, C₁₄ = −8.5.", "A polycrystal, by Hill's mean: bulk modulus 46.3 GPa, shear modulus 34.8 GPa, Young's modulus 83.4 GPa, Poisson's ratio 0.20.", "With 576 k-points on the coarse mesh in place of 450, the bulk and shear moduli are 47.0 and 36.1 GPa, and single strains' stiffnesses move by up to 11%.", "Held at the hybrid's lattice and not its own, and with its atoms relaxed, r²SCAN+rVV10 gives a bulk modulus of 62.1 GPa and a shear modulus of 36.7 GPa."], "on_the_method": {"caveats": ["With 576 k-points on the coarse mesh in place of 450, the bulk and shear moduli are 47.0 and 36.1 GPa, and single strains' stiffnesses move by up to 11%."]}}, "run_times": {"this_calculation": ["r²SCAN+rVV10 relaxation in a fixed cell for the elastic constants, 5 runs (3 atoms, 5,733 k-points): from 13 s (3 steps) to 48 s (5 steps) on 16 vCPUs (AMD EPYC), summing to 3.0 min.", "HSE06+D3 relaxation in a fixed cell for the elastic constants, 4 runs (3 atoms, 450 k-points): from 67 s (2 steps) to 3.0 min (3 steps) on 16 vCPUs, summing to 7.7 min.", "r²SCAN+rVV10 single point for the elastic constants, 8 runs (3 atoms): from 5 s (576 k-points) to 8 s (450 k-points) on 4 vCPUs (AMD EPYC), summing to 52 s.", "r²SCAN+rVV10 single point for the elastic constants, 4 runs (3 atoms, 5,733 k-points): 10 to 12 s each on 16 vCPUs (AMD EPYC), summing to 43 s.", "HSE06+D3 single point for the elastic constants, 4 runs (3 atoms, 576 k-points): 55 s to 2.2 min each on 16 vCPUs, summing to 5.9 min.", "Together these used 4.7 vCPU-hours."]}}